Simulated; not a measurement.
{"formula": "CsHoCdTe3", "space_group": "Cmcm", "property": "phonon spectrum", "method": {"name": "harmonic phonons by finite displacements in r²SCAN+rVV10", "program": "Our DFT code for the forces and phonopy 4.13 for the interpolation, with our own scripts for the force constants and sums", "known_error": "In our tests of r²SCAN on insulators without moments, the highest optical frequency at Γ, without any longitudinal shift, was typically 1.3% from the measured one (91 crystals) and the entropy at 298 K 1.2% (62), with nine in ten within about 6 and 4%, but one soft polar mode was 30% too low."}, "notes": ["The force constants are from frozen waves at 6 distinct wavevectors, on a superlattice that is at least 8 Å across.", "The LO–TO splitting is from Born charges and ε∞ found by perturbation theory in our DFT code with r²SCAN.", "The optical frequencies at Γ are without the shift of the longitudinal modes.", "On a superlattice under 10 Å across the displacements may be off by 5% or more, since it has few of the long waves on which they rest.", "The sums over the modes are given whether or not the crystal survives to each temperature, and leave out anharmonicity and thermal expansion.", "The sums also lack the part of the 4f electrons that are held in the core.", "An instability between the calculated wavevectors could be missed, as could a weak one to a uniform strain.", "The Debye temperature is that of a Debye spectrum with the same mean frequency, and can lie far from the usual one, which rests on the sound waves.", "The dispersion's lines are in the reciprocal axes of the conventional cell, and run from Γ up to the wave that doubles the primitive cell. A point with * is interpolated, which is least sure for the lowest branches, and can make a real mode imaginary. At ζ = 0 the longitudinal modes have their shift for that direction. On a superlattice under 10 Å across, a low mode with * can be off by half or more, as one was in our test of HfVGe.", "Wavevectors q are in the reciprocal axes of the conventional cell. After ≡ comes the shortest equivalent one.", "Our tests of these vibrations against measurement had no crystal with a partly filled 4f shell in the core.", "The values leave out spin–orbit coupling.", "The remaining notes are on the crystal's structure and ground state.", "Ho is calculated as trivalent, with its 4f electrons held in the core, so their moment and levels are left out. Its PAW file is pslibrary's, regenerated with an added f projector that was set by agreement with VASP.", "The gap in r²SCAN+rVV10 is typically 20 to 30% too narrow, by our tests.", "With spin–orbit coupling a gap in r²SCAN+rVV10 is usually too narrow, so it needn't be nearer the real one than the gap without.", "The ground state's values with spin–orbit coupling are our DFT code's without it, plus the changes that VASP finds in r²SCAN, since our DFT code can't add it with our PAW files that hold 4f electrons in the core."], "caution": "The crystal's structure or ground state is in some doubt; see the notes after the results.", "values": {"has_imaginary_modes": false, "highest_frequency_cm-1": 175, "optical_frequencies_at_gamma_cm-1": [30, 38, 39, 39, 48, 50, 55, 56, 56, 56, 59, 64, 67, 69, 86, 87, 91, 97, 97, 99, 105, 109, 122, 122, 123, 128, 131, 131, 132, 143, 164, 167, 170], "highest_longitudinal_frequency_at_gamma_cm-1": 175, "frequencies_at_zone_boundary_cm-1": {"q = (1, 0, 0) ≡ (0, 1, 0)": [17, 22, 27, 31, 38, 39, 43, 44, 45, 45, 51, 56, 58, 62, 67, 68, 69, 85, 87, 93, 97, 97, 99, 105, 109, 121, 123, 124, 130, 131, 132, 133, 144, 165, 171, 173], "q = (0, 0, 1/2)": [18, 18, 23, 23, 38, 38, 47, 47, 51, 51, 56, 56, 58, 58, 65, 65, 75, 75, 86, 86, 97, 97, 104, 104, 124, 124, 126, 126, 132, 132, 135, 135, 152, 152, 173, 173], "q = (1, 0, 1/2) ≡ (0, 1, 1/2)": [24, 24, 31, 31, 40, 40, 44, 44, 51, 51, 52, 52, 55, 55, 64, 64, 76, 76, 86, 86, 97, 97, 104, 104, 125, 125, 127, 127, 128, 128, 132, 132, 153, 153, 173, 173], "q = (1/2, 1/2, 0)": [36, 37, 40, 43, 45, 48, 51, 54, 55, 56, 59, 60, 62, 71, 73, 79, 79, 87, 88, 93, 95, 105, 110, 110, 111, 113, 120, 120, 130, 131, 137, 142, 147, 151, 163, 170], "q = (1/2, 1/2, 1/2)": [38, 38, 41, 41, 50, 50, 52, 52, 57, 57, 61, 61, 67, 67, 74, 74, 81, 81, 90, 90, 100, 100, 107, 107, 117, 117, 121, 121, 130, 130, 142, 142, 146, 146, 167, 167]}, "dispersion_cm-1": {"(ζ, 0, 0)": {"ζ = 0": [0, 0, 0, 30, 38, 39, 39, 48, 50, 55, 56, 56, 56, 59, 64, 67, 69, 86, 87, 91, 97, 99, 105, 109, 121, 122, 122, 123, 128, 131, 131, 143, 151, 164, 167, 170], "ζ = 1/2*": [38, 39, 39, 41, 43, 48, 51, 52, 56, 58, 60, 61, 62, 71, 72, 79, 80, 87, 88, 93, 95, 105, 110, 110, 111, 113, 120, 120, 129, 131, 137, 142, 147, 151, 163, 170], "ζ = 1": [17, 22, 27, 31, 38, 39, 43, 44, 45, 45, 51, 56, 58, 62, 67, 68, 69, 85, 87, 93, 97, 97, 99, 105, 109, 121, 123, 124, 130, 131, 132, 133, 144, 165, 171, 173]}, "(0, ζ, 0)": {"ζ = 0": [0, 0, 0, 30, 38, 39, 39, 48, 50, 55, 56, 56, 57, 59, 64, 67, 78, 86, 87, 91, 97, 97, 99, 105, 109, 122, 122, 123, 128, 131, 132, 134, 143, 167, 170, 171], "ζ = 1/2*": [12, 15, 20, 29, 38, 41, 41, 43, 48, 52, 54, 55, 57, 62, 66, 67, 74, 85, 87, 92, 97, 97, 99, 105, 109, 121, 122, 124, 129, 131, 133, 133, 143, 166, 171, 172], "ζ = 1": [17, 22, 27, 31, 38, 39, 43, 44, 45, 45, 51, 56, 58, 62, 67, 68, 69, 85, 87, 93, 97, 97, 99, 105, 109, 121, 123, 124, 130, 131, 132, 133, 144, 165, 171, 173]}, "(0, 0, ζ)": {"ζ = 0": [0, 0, 0, 30, 38, 39, 39, 48, 50, 55, 56, 56, 56, 59, 64, 69, 70, 86, 87, 91, 97, 97, 99, 109, 122, 122, 123, 128, 131, 131, 132, 139, 143, 164, 167, 175], "ζ = 1/4*": [9, 12, 22, 27, 32, 43, 44, 45, 49, 56, 56, 56, 56, 58, 64, 68, 71, 84, 86, 87, 97, 97, 102, 107, 122, 123, 124, 128, 132, 132, 132, 138, 146, 159, 170, 175], "ζ = 1/2": [18, 18, 23, 23, 38, 38, 47, 47, 51, 51, 56, 56, 58, 58, 65, 65, 75, 75, 86, 86, 97, 97, 104, 104, 124, 124, 126, 126, 132, 132, 135, 135, 152, 152, 173, 173]}}, "density_of_states": {"bin_width_cm-1": 10, "percent_of_modes": [0, 1, 3, 6, 11, 13, 9, 6, 5, 7, 6, 4, 12, 3, 6, 2, 4, 2]}, "mean_frequency_cm-1": 89, "mean_frequency_by_element_cm-1": {"Cs": 53, "Ho": 87, "Cd": 101, "Te": 98}, "debye_temperature_of_the_mean_frequency_K": 171, "widest_gap_cm-1": 0, "zero_point_energy_meV_per_atom": 16.6, "vibrational_free_energy_meV_per_atom": {"50 K": 15, "100 K": 5, "200 K": -28, "298 K": -74, "600 K": -258, "1000 K": -562}, "vibrational_entropy_J_per_K_mol_atoms": {"50 K": 10.8, "100 K": 23.7, "200 K": 39.6, "298 K": 49.3, "600 K": 66.5, "1000 K": 79.2}, "isochoric_heat_capacity_J_per_K_mol_atoms": {"50 K": 15.0, "100 K": 21.4, "200 K": 24.0, "298 K": 24.5, "600 K": 24.8, "1000 K": 24.9}, "isochoric_specific_heat_at_298_K_J_per_g_K": 0.185, "mean_on_site_force_constant_N_per_m": {"Cs": 24, "Ho": 85, "Cd": 84, "Te": 83}, "rms_displacement_along_one_axis_at_298_K_Å": {"Cs": 0.16, "Ho": 0.115, "Cd": 0.133, "Te": 0.118}, "rms_displacement_along_one_axis_at_0_K_Å": {"Cs": 0.051, "Ho": 0.039, "Cd": 0.046, "Te": 0.041}, "rms_displacement_by_axis_at_298_K_Å": {"Cs": {"a": 0.149, "b": 0.144, "c": 0.183}, "Ho": {"a": 0.103, "b": 0.133, "c": 0.106}, "Cd": {"a": 0.127, "b": 0.153, "c": 0.116}, "Te": {"a": 0.114, "b": 0.125, "c": 0.113}}}, "structure": {"cell": {"a": 4.476, "b": 16.729, "c": 11.731}, "sites": [["Cs", "4c", 0, 0.2512, 0.25], ["Ho", "4a", 0, 0, 0], ["Cd", "4c", 0, 0.5414, 0.25], ["Te", "4c", 0, 0.936, 0.25], ["Te", "8f", 0, 0.3758, 0.5442]], "relaxed_in": "r²SCAN+rVV10", "starting_structure": "a measured one from the Crystallography Open Database"}, "ground_state": {"method": "r²SCAN+rVV10", "program": "our DFT code", "energy_above_hull_meV_per_atom": 0, "magnetic_order_without_4f_moments": "none"}, "notes_on_the_results": {"notes": ["The zone's boundary is listed only where a wave doubles the cell. The softest mode there has 52% of its kinetic energy on Te, 31% on Ho and 15% on Cd, and moves the atoms mostly along c.", "The spectrum has no gap wider than 6 cm⁻¹.", "The remaining notes are on the crystal's structure and ground state.", "The ground state's band edges weren't searched for again with spin–orbit coupling, so its gap with that may be too wide."]}, "run_times": {"this_property": ["Our DFT code, r²SCAN+rVV10 single point (12 atoms, 80 k-points): 29 s on 4 vCPUs (AMD EPYC).", "Our DFT code, r²SCAN+rVV10 single point, 55 runs: from 15 s (12 atoms, 80 k-points) to 83 s (24 atoms, 40 k-points) on 16 vCPUs, summing to 34 min.", "Our DFT code, r²SCAN DFPT permittivity and Born charges with their ground state (12 atoms, 48 k-points, 256-point k-mesh for the field's response in a reduced basis): 4.9 min on 16 vCPUs (AMD EPYC).", "phonopy, phonon spectrum and thermal properties from given force constants (12 atoms): 2 s on 4 vCPUs (AMD EPYC).", "phonopy, phonon density of states from given force constants (12 atoms): 2 s on 4 vCPUs (AMD EPYC).", "phonopy, phonon dispersion from given force constants (12 atoms): 1 s on 4 vCPUs (AMD EPYC).", "Together these used 11 vCPU-hours."]}}